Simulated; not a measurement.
{"formula": "Ba4Nb2TeO12", "space_group": "R3m", "property": "large polarons", "method": {"name": "r²SCAN, by Fröhlich's model and Feynman's solution of it, from the band masses, the Born charges and the vibrations at Γ", "program": "dft", "known_error": "In our tests on six simple semiconductors and halides, the electrons' coupling lay within 20% of the value that follows from measurements in five (listed by Devreese, arXiv:cond-mat/0004497) and was half of it in CuCl (whose measured phonon we took from memory), and holes, edges of d or f bands and compounds of Pb, Bi or Po weren't tested."}, "notes": ["Spin–orbit coupling is left out. Where an edge is made of the levels of Te, other than s levels, it can change that carrier's mass severalfold, and the other values change with the mass.", "Masses are in electron masses, at the polar phonons' energy from each band edge, and α is the Fröhlich coupling. The model leaves out short-range forces, which can trap a carrier whatever its α.", "Here k is in the reciprocal vectors of the cell that is given.", "The remaining notes are on the crystal's structure and ground state.", "In a wide-gap oxide of Ti, V, Nb, Ta, Mo or W, the gap in r²SCAN is typically 0 to 15% below the measured edge of absorption, by our tests."], "values": {"electron_frohlich_coupling": 3.91, "electron_polaron_binding_meV": 240, "electron_polaron_mass_m_e": null, "hole_frohlich_coupling": 6.95, "hole_polaron_binding_meV": null, "hole_polaron_mass_m_e": null, "mean_longitudinal_polar_phonon_meV": 59}, "structure": {"cell": {"a": 5.793, "c": 28.393}, "sites": [["Ba", "3a", 0, 0, 0], ["Ba", "3a", 0, 0, 0.1478], ["Ba", "3a", 0, 0, 0.4228], ["Ba", "3a", 0, 0, 0.576], ["Nb", "3a", 0, 0, 0.2854], ["Nb", "3a", 0, 0, 0.8642], ["Te", "3a", 0, 0, 0.7063], ["O", "9b", 0.161, 0.839, 0.7402], ["O", "9b", 0.1695, 0.8305, 0.5023], ["O", "9b", 0.1711, 0.8289, 0.9172], ["O", "9b", 0.1721, 0.8279, 0.3299]], "relaxed_in": "r²SCAN", "starting_structure": "a guess, made by putting other elements into another crystal's structure, and relaxing or resizing it with learned potentials"}, "ground_state": {"method": "r²SCAN", "program": "dft", "energy_above_hull_meV_per_atom": 1, "magnetic_order": "none"}, "notes_on_the_results": {"notes": ["ε∞ is 4.33 and ε₀ is 29.0, and 1/ε∞ − 1/ε₀, as a mean over directions, is 0.195. The longitudinal polar modes that screen most lie between 30 and 97 meV. One mean stands for them only roughly.", "Electrons, at the zone-boundary point k = (0, 0, 1.5): the conductivity mass is 1.6, and α uses ⟨√m⟩² = 1.6. Summed over the polar modes, α is 3.91, and with a mean phonon of 58 meV the length √(ħ/2mω) is 6.4 Å. The polaron is bound by 240 meV, and its mass is 5.0. With the band's anisotropy, the coupling adds to the polaron's mass, to first order, as α = 4.82 would in a round band. By direction and band, the masses run from about 0.93 to 12 or more, so one mass stands for them only roughly. The band is no ellipsoid, and by a rough estimate its warping could change the polaron's mass by over a fifth. So the polaron's mass counts as no value. Another valley at the zone-boundary point k = (0.5, 0, 0.5), 0.11 eV further from the gap, is left out.", "Holes, at Γ: the conductivity mass is 5.9, and α uses ⟨√m⟩² = 5.1, over 3 bands. Summed over the polar modes, α is 6.95, and with a mean phonon of 58 meV the length √(ħ/2mω) is 3.6 Å. The polaron is bound by 467 meV, and its mass is 110. With the band's anisotropy, the coupling adds to the polaron's mass, to first order, as α = 8.00 would in a round band. The bands' mixing, which is left out, would make the polaron heavier. By direction and band, the masses run from about 0.95 to 28 or more, so one mass stands for them only roughly. The polaron's binding and mass count as no value, since so strongly coupled a carrier may well trap itself and hop, which a large polaron's model doesn't describe. Many carriers would lie further from the edge than the band was followed, so the conductivity mass and the polaron's mass are rough. At the zone-boundary point k = (0, 0, 1.5) the valence bands are within 0.03 eV of this edge, which a parabola with that conductivity mass wouldn't be, so the holes' values are rough.", "Each band within 0.12 eV of an edge is calculated out to 0.4 Å⁻¹ from it, and interpolated smoothly between the calculated directions. The conductivity mass is from the carriers' mean squared speed in those bands, by Boltzmann's weights. Their kT is set to two fifths of the phonons' energy, so that a parabolic band's current would be carried at that energy.", "For the coupling and the range of masses, a band is taken as a parabola in each direction, which understates α and the polaron's mass where it flattens further out. Where it doesn't reach the phonons' energy, the parabola is fitted where it comes nearest to that, and is rough. In the coupling, a split-off band counts by its Boltzmann factor at 300 K, or is left out if it's over 0.04 eV away and flat in some direction. A polaron's mass is the conductivity mass times the factor that Feynman's whole solution gives for the ellipsoid that best fits its band."]}, "run_times": {"this_property": ["r²SCAN DFPT Γ-point phonons, permittivity and Born charges with their ground state (19 atoms, 32 k-points, further k-points of its own for the field's response): 43 s on 16 vCPUs (AMD EPYC).", "r²SCAN single point with band energies, 2 runs (19 atoms, 32 k-points, bands at 56 k-points): 12 to 16 s each on 16 vCPUs (AMD EPYC).", "r²SCAN single point with band energies, 3 runs (19 atoms, 32 k-points, bands at 16 k-points): 15 to 16 s each on 4 vCPUs (AMD EPYC), summing to 46 s.", "r²SCAN single point with band energies (19 atoms, 32 k-points, bands at 169 k-points): 88 s on 4 vCPUs (Intel Xeon).", "Together these used 28 vCPU-minutes."]}}